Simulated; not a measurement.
{"material": "amorphous Hf₅₈Al₄₂ oxynitride with 43% N", "family": "amorphous high-κ oxides", "design": {"base": "Hf", "second": "Al", "second_percent": 42, "third": null, "third_percent": 0, "fourth": null, "fourth_percent": 0, "nitrogen": 43}, "nominal_atomic_percent": {"Al": 16.98, "Hf": 23.45, "N": 25.61, "O": 33.95}, "method": "One cell of this glass, which learned potentials quenched from the melt and DFT then relaxed. One cell's values scatter about the glass's. Springs kept the hot anions from pairing. So fast a quench leaves more disorder than a real glass has, and the composition may really crystallise or unmix. VASP then calculated the cells in r²SCAN+rVV10 at one k-point, without spin. A cell counts as relaxed if no force is over 0.15 eV/Å. A learned potential proposes how the ions follow a strain or a field, and directions in which it slides are pinned. That can leave one cell's modulus a fifth too high. The moduli are Voigt's averages, an upper bound. Neighbours are counted within 1.32 times the cation's usual distance to its three nearest anions, and their means are over the cations. The mean bond length averages each kind of bond's median. The formation energy is from the elements' crystals and molecules, whose runs had their own cutoff and k-meshes, with no correction. The electrons' responses are plain r²SCAN's. The spectrum is of independent electrons on a finer mesh, with the empty bands raised by HSE06's shift. Tauc's line is fitted where α is 30,000 to 200,000 per cm, and no gap is given where it ends well below the cells' lowest transitions. The index is at 633 nm, from ε∞ in a finite field, with that spectrum's dispersion.", "check_against_measurements": {"summary": "Against measurements on dense films and bulk glasses of oxides and oxynitrides, this method's mean error, and its root-mean-square error in a change, were: density 1% low and 5% (45 cases); Young's modulus 18% low and 21% (29 cases); index 1% high and 3% (34 cases); dielectric constant κ 3% low and 37% (76 cases); Tauc gap 13% low and 23% (31 cases, and 1 with no value). Over amorphous materials of all sorts, they were 1% high and 2% for 50 bond lengths, and 1% high and 13% for 53 coordination numbers. No formation energy or thermal conductivity was compared.", "properties": {"density": {"bar": "met", "least_change_taken_as_resolved": "12%"}, "Young's modulus": {"bar": "missed, with an error in a change of 21% (23% among films), against a bar of 11% and 64% for predicting no change", "least_change_taken_as_resolved": "26%"}, "refractive index": {"bar": "missed, with an error in a change of 4.1% among films, against a bar of 3.5% and 19% for predicting no change", "least_change_taken_as_resolved": "7%"}, "dielectric constant κ": {"bar": "missed, with an error in a change of 37% (45% among films), against a bar of 15% and 90% for predicting no change", "least_change_taken_as_resolved": "57%"}, "Tauc gap": {"bar": "missed, with an error in a change of 23%, against a bar of 9% and 39% for predicting no change", "least_change_taken_as_resolved": "26%"}, "mean bond length": {"bar": "missed, with an error in a change of 2.7% among films, against a bar of 2% and 22% for predicting no change", "least_change_taken_as_resolved": "4%"}, "mean coordination number": {"bar": "missed, with an error in a change of 13% (15% among films), against a bar of 10% and 69% for predicting no change", "least_change_taken_as_resolved": "17%"}}}, "atoms_in_the_cell": {"Al": 18, "Hf": 23, "N": 26, "O": 34}, "density_g_per_cm3": 7.426, "youngs_modulus_gpa": 163.93, "mean_coordination": 5.0, "mean_bond_length_angstrom": 2.02, "formation_energy_ev_per_atom": -2.601, "static_dielectric_constant": 15.704, "refractive_index": 2.213, "tauc_gap_ev": 3.53, "bulk_modulus_gpa": 146.032, "shear_modulus_gpa": 62.43, "electronic_dielectric_constant": 4.667, "hse06_gap_between_levels_at_gamma_ev": 3.601, "failures": [], "structure_from_the_learned_potential": {"cubic_cell_side_angstrom": 10.717, "positions_angstrom": {"Al": [[4.984, 6.519, 8.353], [2.411, 9.363, 9.107], [5.996, 9.548, 7.444], [4.725, 4.991, 5.768], [8.777, 5.045, 2.746], [7.353, 9.657, 10.487], [1.77, 1.082, 0.913], [7.463, 7.42, 8.106], [3.284, 0.481, 6.745], [5.629, 7.919, 5.255], [9.768, 2.566, 1.433], [4.912, 5.346, 0.574], [1.897, 8.968, 1.951], [3.993, 2.573, 1.61], [6.934, 1.169, 1.59], [7.844, 5.597, 10.177], [3.41, 9.712, 3.905], [6.604, 10.378, 4.434]], "Hf": [[9.959, 7.397, 0.312], [10.555, 10.183, 9.471], [0.693, 4.378, 6.287], [6.23, 3.313, 3.949], [6.851, 7.123, 2.462], [2.757, 2.292, 4.497], [8.662, 0.357, 7.076], [5.788, 2.156, 6.799], [2.142, 6.616, 9.704], [2.61, 6.937, 6.383], [4.336, 8.201, 0.685], [10.301, 7.539, 7.735], [0.593, 6.974, 4.046], [4.702, 0.744, 9.634], [8.054, 5.264, 5.526], [7.047, 2.761, 9.779], [1.364, 4.392, 1.098], [9.833, 2.335, 4.522], [10.504, 3.003, 9.194], [0.753, 10.085, 6.088], [3.238, 3.626, 8.372], [9.65, 10.112, 2.268], [3.489, 5.727, 3.366]], "N": [[2.565, 0.233, 4.996], [4.305, 6.694, 5.029], [4.17, 3.947, 4.204], [3.839, 5.307, 7.386], [5.088, 2.748, 8.949], [2.297, 7.805, 0.653], [0.656, 8.271, 9.403], [0.536, 2.465, 0.332], [0.97, 2.972, 4.807], [8.888, 7.081, 9.352], [5.799, 7.77, 7.117], [6.335, 4.121, 6.026], [0.731, 8.047, 5.854], [9.864, 9.564, 7.592], [1.913, 10.459, 7.681], [4.305, 6.55, 10.054], [1.809, 5.638, 5.06], [1.243, 3.232, 7.855], [8.401, 6.232, 1.26], [4.923, 6.595, 2.029], [7.069, 5.487, 3.699], [6.21, 1.492, 4.886], [9.187, 9.715, 0.33], [4.901, 0.248, 7.576], [9.81, 0.58, 5.468], [6.498, 0.653, 10.574]], "O": [[9.923, 1.387, 2.705], [1.627, 10.636, 10.257], [1.007, 6.03, 7.713], [8.138, 2.3, 0.881], [0.402, 5.736, 10.713], [3.687, 4.297, 1.425], [6.656, 6.002, 8.821], [3.418, 1.638, 0.232], [9.651, 5.834, 4.171], [7.192, 9.251, 8.763], [2.25, 8.315, 3.608], [5.628, 2.25, 2.151], [6.959, 8.365, 4.071], [2.968, 7.856, 8.198], [2.416, 4.514, 9.988], [4.068, 9.564, 9.86], [6.418, 4.472, 0.149], [0.952, 10.481, 1.954], [7.459, 1.901, 7.894], [8.72, 4.047, 9.538], [1.621, 5.781, 2.524], [10.428, 8.235, 2.463], [10.193, 4.137, 2.055], [3.59, 2.328, 6.547], [3.605, 9.761, 2.12], [7.549, 10.704, 2.792], [8.51, 6.831, 6.713], [9.749, 1.258, 8.766], [2.514, 2.081, 2.453], [9.446, 3.844, 6.111], [4.953, 9.533, 4.724], [7.186, 10.036, 6.163], [8.303, 3.37, 3.61], [6.455, 8.578, 0.843]]}}, "structure_relaxed_by_dft": {"cubic_cell_side_angstrom": 10.713, "positions_angstrom": {"Al": [[4.993, 6.488, 8.337], [2.443, 9.349, 9.124], [5.985, 9.539, 7.45], [4.703, 4.984, 5.753], [8.781, 5.032, 2.755], [7.371, 9.672, 10.48], [1.784, 1.076, 0.949], [7.461, 7.417, 8.124], [3.268, 0.481, 6.768], [5.635, 7.916, 5.246], [9.765, 2.555, 1.434], [4.905, 5.332, 0.575], [1.945, 8.986, 1.91], [3.987, 2.586, 1.637], [6.927, 1.177, 1.601], [7.852, 5.599, 10.173], [3.409, 9.701, 3.901], [6.613, 10.367, 4.44]], "Hf": [[9.978, 7.416, 0.31], [10.618, 10.239, 9.453], [0.654, 4.404, 6.238], [6.233, 3.322, 3.944], [6.868, 7.118, 2.46], [2.747, 2.286, 4.514], [8.641, 0.355, 7.087], [5.782, 2.161, 6.804], [2.137, 6.591, 9.672], [2.619, 6.962, 6.362], [4.368, 8.175, 0.661], [10.293, 7.566, 7.751], [0.572, 6.997, 4.03], [4.68, 0.751, 9.65], [8.037, 5.281, 5.558], [7.046, 2.759, 9.788], [1.359, 4.395, 1.102], [9.794, 2.327, 4.512], [10.51, 3.048, 9.198], [0.734, 10.114, 6.089], [3.223, 3.619, 8.354], [9.634, 10.108, 2.273], [3.466, 5.735, 3.344]], "N": [[2.565, 0.211, 5.018], [4.316, 6.689, 5.007], [4.148, 3.946, 4.195], [3.826, 5.301, 7.377], [5.077, 2.738, 8.945], [2.313, 7.791, 0.63], [0.639, 8.267, 9.433], [0.544, 2.437, 0.327], [0.951, 2.96, 4.802], [8.879, 7.087, 9.36], [5.797, 7.752, 7.113], [6.315, 4.112, 6.015], [0.762, 8.079, 5.842], [9.894, 9.596, 7.594], [1.885, 10.486, 7.735], [4.3, 6.53, 10.036], [1.818, 5.662, 5.04], [1.219, 3.259, 7.813], [8.411, 6.217, 1.258], [4.943, 6.581, 2.017], [7.093, 5.492, 3.72], [6.244, 1.495, 4.89], [9.208, 9.737, 0.317], [4.891, 0.252, 7.576], [9.775, 0.576, 5.462], [6.479, 0.655, 10.581]], "O": [[9.934, 1.378, 2.705], [1.706, 10.588, 10.319], [0.99, 6.051, 7.688], [8.142, 2.277, 0.87], [0.401, 5.724, 10.694], [3.657, 4.309, 1.448], [6.656, 5.978, 8.812], [3.423, 1.655, 0.255], [9.678, 5.785, 4.215], [7.197, 9.258, 8.756], [2.246, 8.304, 3.569], [5.62, 2.253, 2.171], [6.97, 8.37, 4.07], [2.95, 7.858, 8.187], [2.408, 4.493, 9.982], [4.122, 9.531, 9.83], [6.41, 4.461, 0.157], [0.947, 10.454, 1.975], [7.448, 1.902, 7.905], [8.714, 4.046, 9.535], [1.585, 5.794, 2.516], [10.342, 8.206, 2.47], [10.196, 4.13, 2.048], [3.575, 2.326, 6.555], [3.631, 9.753, 2.108], [7.55, 10.707, 2.795], [8.518, 6.848, 6.73], [9.752, 1.291, 8.767], [2.518, 2.053, 2.479], [9.409, 3.831, 6.093], [4.951, 9.528, 4.718], [7.172, 10.024, 6.169], [8.282, 3.345, 3.539], [6.479, 8.572, 0.84]]}}, "run_times": ["melt and quench on the learned potential PET-MAD-S 1.6 (with VASP's single points, to correct its pressure), 6 runs (99 to 104 atoms): 4,081 to 8,728 s each on 4 vCPUs (AMD EPYC, Intel Xeon).", "r²SCAN+rVV10 relaxation in VASP, 6 runs (99 to 104 atoms): 301 to 1,185 s each on 16 vCPUs (AMD EPYC, Intel Xeon).", "r²SCAN response to a field in VASP, 4 runs (99 to 104 atoms): 1,291 to 1,638 s each on 16 vCPUs (AMD EPYC, Intel Xeon).", "r²SCAN+rVV10 force constants in VASP, 4 runs (99 to 104 atoms): 636 to 917 s each on 16 vCPUs (AMD EPYC).", "r²SCAN+rVV10 elastic constants in VASP, 6 runs (99 to 104 atoms): 848 to 1,551 s each on 16 vCPUs (AMD EPYC, Intel Xeon).", "HSE06 levels in VASP, 4 runs (99 to 104 atoms): 133 to 268 s each on 16 vCPUs (AMD EPYC, Intel Xeon).", "r²SCAN optical spectrum in VASP, 4 runs (99 to 104 atoms): 584 to 886 s each on 16 vCPUs (AMD EPYC, Intel Xeon)."]}